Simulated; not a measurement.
{"formula": "LaZnGa4", "space_group": "Cmcm", "property": "Bader charges", "method": {"name": "r²SCAN, with Bader's analysis of the density", "program": "our DFT code", "known_error": "In our tests on over 100 crystals, our DFT code's and VASP's mean charges of an element differed by 0.01 e in the median, and by about 0.3 e at most, in perchlorates, where our DFT code's match a calculation with all the electrons."}, "notes": ["Sites are numbered by element in the order of the structure's list, and are given only where an element's atoms differ by 0.05 e or more.", "A Bader charge is not an oxidation state: in a salt it's usually smaller, and in an alloy it also counts how the atoms share the space.", "Our own script averages the atoms' charges, and gives any maximum of the density on a bond between two like atoms of a non-metal or metalloid to those atoms.", "Electrons between the atoms, as in an electride, count as an atom's unless the density has a maximum there."], "values": {"mean_charges_e": {"La": 1.38, "Zn": -0.18, "Ga": -0.3}, "charges_of_unlike_sites_e": {"Ga1": -0.33, "Ga2": -0.27, "Ga3": -0.3}, "mean_basin_volumes_Å3": {"La": 22.4, "Zn": 16.1, "Ga": 19.9}}, "structure": {"cell": {"a": 4.304, "b": 16.438, "c": 6.68}, "sites": [["La", "4c", 0, 0.3891, 0.25], ["Zn", "4c", 0, 0.7311, 0.25], ["Ga", "4a", 0, 0, 0], ["Ga", "4c", 0, 0.5744, 0.25], ["Ga", "8f", 0, 0.1765, 0.0581]], "relaxed_in": "r²SCAN", "starting_structure": "a calculated one from the Alexandria database"}, "ground_state": {"method": "r²SCAN", "program": "our DFT code", "energy_above_hull_meV_per_atom": 107, "magnetic_order": "none"}, "run_times": {"this_property": ["Our DFT code, r²SCAN single point with Bader charges (12 atoms, 360 k-points): 86 s on 4 vCPUs (Intel Xeon)."]}}